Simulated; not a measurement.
{"formula": "In6WO12", "space_group": "R-3", "property": "surface energy and band edges", "of": {"face": "(1 0 -1 1)", "termination": "InO2, with In at 0.50 Å beneath it as cut"}, "method": {"name": "r²SCAN on a slab, with HSE06 for the band edges that are marked so", "program": "dft", "known_error": "In our tests on ten faces, ionisation energies were on average 0.4 eV off in HSE06 and 0.8 in r²SCAN, and up to 1.1 and 1.7 too low (MgO), and seven faces' affinities 0.3 and 0.4 eV off on average, and up to 0.9 and 1.2; the surface energy is untested."}, "notes": ["The band edges are the crystal's own, and leave out the face's states in the gap.", "The cut breaks 20.7 In–O (2.21 to 2.25 Å) bonds per nm², for the two new faces together.", "The slab is bare and stoichiometric. A learned potential (PET-OMat) chose its cut and starting positions, from which r²SCAN relaxed it, with its middle held. A reconstruction may have been missed.", "The values leave out spin–orbit coupling.", "The remaining notes are on the crystal's structure and ground state.", "The gap in r²SCAN is typically 20 to 30% too narrow, by our tests."], "values": {"surface_energy_J_per_m2": 1.23, "ionisation_energy_eV": 7.19, "electron_affinity_eV": 4.48, "ionisation_energy_hse06_eV": 7.93, "electron_affinity_hse06_eV": 4.23, "gap_at_face_eV": 2.13, "filled_surface_states_above_valence_top_eV": 0.58, "tensile_surface_stress_averaged_over_directions_N_per_m": -1.1, "outer_atoms_move_out_from_slab_middle_A": {"In": -0.22, "O": {"least": -0.06, "greatest": 0.06}}}, "structure": {"cell": {"a": 9.518, "c": 8.95}, "sites": [["In", "18f", 0.0331, 0.2493, 0.6442], ["W", "3a", 0, 0, 0], ["O", "18f", 0.0167, 0.1766, 0.8813], ["O", "18f", 0.0193, 0.2186, 0.3945]], "relaxed_in": "r²SCAN", "starting_structure": "a measured one from the Crystallography Open Database", "slab": {"atoms": 57, "thickness_A": 18.2, "surface_cell": {"a": 6.25, "b": 6.25, "gamma": 99.1}}}, "ground_state": {"method": "r²SCAN", "program": "dft", "energy_above_hull_meV_per_atom": 7, "magnetic_order": "none"}, "run_times": {"this_property": ["The learned potential PET-OMat, first guess at the structure, which DFT may not use (19 atoms): 6 s on 4 vCPUs (AMD EPYC).", "The learned potential PET-OMat, screening and relaxations of candidate slabs, 3 runs (at most 128 atoms): from 2.0 min (1 face) to 8.5 min (14 faces) on 16 vCPUs (AMD EPYC), summing to 13 min.", "r²SCAN relaxation in a fixed cell, 6 runs (cell with vacuum): from 96 s (38 atoms, 9 k-points, 10 steps) to 6.0 min (95 atoms, 6 k-points, 7 steps) on 16 vCPUs (AMD EPYC), summing to 18 min.", "r²SCAN single point, 8 runs (cell with vacuum): from 15 s (76 atoms, 4 k-points) to 93 s (95 atoms, 12 k-points) on 16 vCPUs, summing to 5.6 min.", "r²SCAN single point, 4 runs: from 6 s (19 atoms, 4×4×4 k-mesh) to 16 s (38 atoms, 4 k-points, cell with vacuum) on 4 vCPUs (AMD EPYC), summing to 42 s.", "r²SCAN single point with band energies, 3 runs (cell with vacuum): from 61 s (57 atoms, 16 k-points, bands at 20 k-points) to 4.6 min (95 atoms, 12 k-points, bands at 20 k-points) on 16 vCPUs (AMD EPYC), summing to 9.4 min.", "r²SCAN single point with band energies (19 atoms, 54 k-points, bands at 1 k-point): 6 s on 4 vCPUs (AMD EPYC).", "HSE06 single point, 4 runs: from 39 s (19 atoms, 54 k-points) to 9.1 min (76 atoms, 4 k-points, cell with vacuum) on 16 vCPUs, summing to 24 min.", "Together these used 19 vCPU-hours.", "These runs were for 3 cuts of its faces together."]}}